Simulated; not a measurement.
{"formula": "Ag3Bi8S13", "space_group": "C2/m", "property": "Bader charges", "method": {"name": "r²SCAN+rVV10, with Bader's analysis of the density", "program": "our DFT code", "known_error": "In our tests on over 100 crystals, our DFT code's and VASP's mean charges of an element differed by 0.01 e in the median, and by about 0.3 e at most, in perchlorates, where our DFT code's match a calculation with all the electrons."}, "notes": ["Sites are numbered by element in the order of the structure's list, and are given only where an element's atoms differ by 0.05 e or more.", "A Bader charge is not an oxidation state: in a salt it's usually smaller, and in an alloy it also counts how the atoms share the space.", "Our own script averages the atoms' charges, and gives any maximum of the density on a bond between two like atoms of a non-metal or metalloid to those atoms.", "Electrons between the atoms, as in an electride, count as an atom's unless the density has a maximum there.", "The values leave out spin–orbit coupling."], "structure": {"cell": {"a": 13.013, "b": 4.14, "c": 21.453, "beta": 93.75}, "sites": [["Ag", "2a", 0, 0, 0], ["Ag", "4i", 0.4131, 0, 0.6261], ["Bi", "4i", 0.0321, 0, 0.2146], ["Bi", "4i", 0.1386, 0, 0.5405], ["Bi", "4i", 0.2549, 0, 0.9175], ["Bi", "4i", 0.3104, 0, 0.2961], ["S", "2d", 0, 0.5, 0.5], ["S", "4i", 0.0535, 0, 0.6564], ["S", "4i", 0.103, 0, 0.1036], ["S", "4i", 0.2219, 0, 0.4222], ["S", "4i", 0.3291, 0, 0.7374], ["S", "4i", 0.357, 0, 0.0262], ["S", "4i", 0.3933, 0, 0.1859]], "relaxed_in": "r²SCAN+rVV10", "starting_structure": "a calculated one from the Materials Project"}, "values": {"mean_charges_e": {"Ag": 0.48, "Bi": 1.29, "S": -0.91}, "charges_of_unlike_sites_e": {"Bi1": 1.3, "Bi2": 1.27, "Bi3": 1.33, "Bi4": 1.28, "S1": -0.95, "S2": -0.94, "S3": -0.86, "S4": -0.94, "S5": -0.95, "S6": -0.84, "S7": -0.89}, "mean_basin_volumes_Å3": {"Ag": 19.5, "Bi": 22.6, "S": 26.0}}, "ground_state": {"method": "r²SCAN+rVV10", "program": "our DFT code", "energy_above_hull_meV_per_atom": 38, "magnetic_order": "none"}, "notes_on_the_results": {"notes": ["The remaining notes are on the crystal's structure and ground state.", "The ground state's Fermi level lies about 0.6 eV above a gap of about 0.5 eV, with 1 electron between them for every 24 atoms."]}, "run_times": {"this_property": ["Our DFT code, r²SCAN+rVV10 single point with Bader charges (24 atoms, 160 k-points): 58 s on 16 vCPUs (Intel Xeon)."]}}